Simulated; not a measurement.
{"formula": "Ni2Rh3Pt", "space_group": "C2/m", "property": "Bader charges", "method": {"name": "r²SCAN, with Bader's analysis of the density", "program": "our DFT code", "known_error": "In our tests on over 100 crystals, our DFT code's and VASP's mean charges of an element differed by 0.01 e in the median, and by about 0.3 e at most, in perchlorates, where our DFT code's match a calculation with all the electrons."}, "notes": ["A Bader charge is not an oxidation state: in a salt it's usually smaller, and in an alloy it also counts how the atoms share the space.", "Our own script averages the atoms' charges, and gives any maximum of the density on a bond between two like atoms of a non-metal or metalloid to those atoms.", "Electrons between the atoms, as in an electride, count as an atom's unless the density has a maximum there.", "The values leave out spin–orbit coupling.", "The remaining notes are on the crystal's structure and ground state.", "The magnetic orders were compared without spin–orbit coupling, which is strong on Rh, and can change which is lowest.", "r²SCAN can give a metal moments that are too large, or that the real one lacks, and can choose the wrong order."], "structure": {"cell": {"a": 11.298, "b": 3.736, "c": 8.372, "beta": 116.47}, "sites": [["Ni", "4i", 0.0439, 0, 0.3755], ["Ni", "4i", 0.2913, 0, 0.6227], ["Rh", "4i", 0.1242, 0, 0.131], ["Rh", "4i", 0.2088, 0, 0.8748], ["Rh", "4i", 0.4618, 0, 0.1306], ["Pt", "4i", 0.3735, 0, 0.3838]], "relaxed_in": "r²SCAN", "starting_structure": "a calculated one from the Alexandria database"}, "values": {"mean_charges_e": {"Ni": 0.28, "Rh": -0.02, "Pt": -0.5}, "mean_basin_volumes_Å3": {"Ni": 10.5, "Rh": 13.8, "Pt": 16.6}}, "ground_state": {"method": "r²SCAN", "program": "our DFT code", "energy_above_hull_meV_per_atom": 45, "magnetic_order": "ferromagnetic"}, "run_times": {"this_property": ["Our DFT code, r²SCAN single point with Bader charges (12 atoms, 640 k-points, spin-polarised): 63 s on 16 vCPUs (AMD EPYC)."]}}